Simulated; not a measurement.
{"formula": "Sr2AgCuF8", "space_group": "P-1", "property": "band gap and magnetic moments under pressure", "method": {"name": "r²SCAN, from cells of slightly less and more volume with the shape and atoms relaxed, at 0 K", "program": "dft", "known_error": "In our tests of r²SCAN on nine mostly stiff crystals without moments, the gap's dE/d ln V was on average 1.0 eV from the measured one and its dE/dP 7 meV per GPa, though a soft crystal's error per GPa can be many times that, and those tests say nothing of a magnet's slopes."}, "notes": ["The remaining notes are on the crystal's structure and ground state.", "r²SCAN can choose the wrong magnetic order, or give one to a crystal that really has none."], "caution": "Some of these results are doubtful; see the notes after them.", "values": {"gap_slope_with_pressure_meV_per_GPa": -3.2, "gap_slope_with_log_volume_eV": 0.15, "least_direct_gap_slope_with_log_volume_eV": -0.08, "log_moment_slope_with_log_volume": 0.09, "hydrostatic_bulk_modulus_GPa": 47.7}, "structure": {"cell": {"a": 4.128, "b": 5.453, "c": 8.238, "alpha": 81.37, "beta": 88.15, "gamma": 81.19}, "sites": [["Ag", "1a", 0, 0, 0], ["Sr", "2i", 0.4961, 0.489, 0.2549], ["Cu", "1b", 0, 0, 0.5], ["F", "2i", 0.058, 0.2584, 0.7889], ["F", "2i", 0.0587, 0.2165, 0.3031], ["F", "2i", 0.3839, 0.7694, 0.469], ["F", "2i", 0.4347, 0.7571, 0.9736]], "relaxed_in": "r²SCAN", "starting_structure": "a calculated one from the Alexandria database"}, "ground_state": {"method": "r²SCAN", "program": "dft", "energy_above_hull_meV_per_atom": 32, "band_gap_eV": 1.31, "magnetic_order": "ferrimagnetic", "kind_of_order_is_decided_in_this_method": false}, "notes_on_the_results": {"notes": ["With 2% less and more volume (steps of 0.02 in ln V), and the shape and atoms relaxed, in the same magnetic order, the pressure changes by +1.01 and −0.90 GPa, which is a bulk modulus of 47.7 GPa. Each 1% of volume changes a by 0.37%, b by 0.32% and c by 0.39%, and the angles too.", "The r²SCAN gap changes by −5 meV when squeezed and by +1 meV when stretched, so dE/d ln V is 0.15 eV and dE/dP is −3.2 meV per GPa. The two sides differ, so that slope is rough.", "The least direct gap changes by 0 meV when squeezed and by −3 meV when stretched, so its dE/d ln V is −0.08 eV and its dE/dP is 1.7 meV per GPa. The two sides differ, so that slope is rough.", "The integral of the spin density's size, which is 0.18 μB per atom, changes by −0.18% when squeezed and by +0.17% when stretched, so d ln m/d ln V is 0.09.", "A slope of under 1 eV in the volume is within the method's error, so even its sign is unsure.", "The remaining notes are on the crystal's structure and ground state.", "The magnetic order is undecided, since the lowest states are too close to rank with confidence.", "Without a U, the gap in r²SCAN of a compound with moments on an open d shell can be several times too narrow."]}, "run_times": {"this_property": ["r²SCAN relaxation in a fixed cell, 9 runs (12 atoms, 216 k-points, spin-polarised): from 23 s (1 step) to 59 s (4 steps) on 16 vCPUs (AMD EPYC), summing to 5.2 min.", "r²SCAN single point with band energies, 3 runs (12 atoms, 216 k-points, spin-polarised): from 20 s (bands at 84 k-points) to 23 s (bands at 85 k-points) on 16 vCPUs (AMD EPYC), summing to 65 s.", "Together these used 1.7 vCPU-hours."]}}